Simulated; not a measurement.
{"formula": "Sr3Ga2N4", "space_group": "Pnna", "property": "elastic stiffness", "method": {"name": "r²SCAN, from the stresses under strains of about 1% with the atoms relaxed, at 0 K", "program": "dft", "known_error": "In our tests of r²SCAN on semiconductors and insulators without moments, the bulk modulus was typically 6% from the measured one (167 crystals), and the shear modulus 4%, mostly too high (57)."}, "notes": ["The constants are the independent ones, in Voigt's notation, with x along a and y in the plane of a and b.", "The first three moduli are a polycrystal's, as Hill's means of Reuss's and Voigt's bounds, and they give the sound speeds and the Debye temperature. The hydrostatic bulk modulus is a single crystal's, in the limit of zero pressure. The minimum conductivity is Cahill's estimate of what vibrations alone would carry in the same solid fully disordered, at high temperature, and isn't the crystal's.", "An elastically stable crystal can still have unstable vibrations.", "The remaining notes are on the crystal's structure and ground state.", "The gap in r²SCAN is typically 20 to 30% too narrow, by our tests."], "caution": "The crystal's structure or ground state is in some doubt; see the notes after the results.", "structure": {"cell": {"a": 5.943, "b": 10.257, "c": 9.535}, "sites": [["Sr", "4c", 0.25, 0, 0.0959], ["Sr", "8e", 0.1093, 0.1545, 0.4126], ["Ga", "4c", 0.25, 0, 0.7704], ["Ga", "4d", 0.6612, 0.25, 0.25], ["N", "8e", 0.0079, 0.0955, 0.6684], ["N", "8e", 0.1254, 0.6469, 0.6245]], "relaxed_in": "r²SCAN", "starting_structure": "a measured one from the Crystallography Open Database"}, "values": {"bulk_modulus_GPa": 89.3, "shear_modulus_GPa": 44.3, "young_modulus_GPa": 114, "poisson_ratio": 0.29, "elastically_stable": true, "elastic_constants_GPa": {"C11": 172, "C12": 61.6, "C13": 64.0, "C22": 181, "C23": 32.5, "C33": 143, "C44": 31.0, "C55": 45.4, "C66": 39.3}, "density_g_per_cm3": 5.24, "hydrostatic_bulk_modulus_GPa": 88.2, "bulk_modulus_bounds_GPa": [88.2, 90.3], "shear_modulus_bounds_GPa": [42.8, 45.7], "universal_anisotropy_index": 0.37, "bulk_over_shear_modulus": 2.02, "young_moduli_along_x_y_z_GPa": [131, 159, 119], "linear_compressibilities_along_x_y_z_per_TPa": [2.62, 3.73, 4.98], "longitudinal_sound_speed_km_per_s": 5.32, "transverse_sound_speed_km_per_s": 2.91, "mean_sound_speed_km_per_s": 3.24, "debye_temperature_K": 382, "minimum_lattice_thermal_conductivity_W_per_m_K": 0.97}, "measured": ["Measured: density 5.204 g/cm³ (orthorhombic, X-ray density)."], "ground_state": {"method": "r²SCAN", "program": "dft", "energy_above_hull_meV_per_atom": 0, "magnetic_order": "none"}, "notes_on_the_results": {"notes": ["The remaining notes are on the crystal's structure and ground state.", "Learned potentials relaxed some other structures of this formula and put them higher, and DFT didn't calculate them, so one may still be lower."]}, "run_times": {"this_property": ["r²SCAN relaxation in a fixed cell for the elastic constants, 7 runs (36 atoms, 45 k-points): from 11 s (2 steps) to 40 s (5 steps) on 16 vCPUs (AMD EPYC), summing to 3.8 min."]}}